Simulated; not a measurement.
{"formula": "CoSb3", "space_group": "Im-3", "property": "a calculation that gave no result", "of": "an insulator's quasiparticle gap, as photoemission measures it", "method": {"name": "G₀W₀, starting from the crystal as relaxed in r²SCAN", "program": "dft", "settings": {"start": "PBE"}, "in_general": "One step of many-body perturbation theory corrects a starting functional's band edges for screened exchange and correlation. Excitons, phonons and spin–orbit coupling, which usually lower absorption edges, are left out. Started from r²SCAN it averaged 0.1 eV above 24 simple solids' measured gaps, and started from HSE06 0.3, scattering by 0.2. From r²SCAN, shallow filled d levels left gaps too narrow, by 1.4 eV in CuCl and 0.5 in ZnO, probably partly because our basis is incomplete. The DFT code calculates the quasiparticle levels. Our own scripts extrapolate them in plane waves and k-points, interpolate the corrections onto the crystal's denser bands, and for heavy atoms may estimate spin–orbit coupling from its effect in r²SCAN."}, "notes": ["Its times may leave out other runs that it had begun."], "structure": {"cell": {"a": 9.056}, "sites": [["Co", "8c", 0.25, 0.25, 0.25], ["Sb", "24g", 0, 0.1586, 0.334]], "relaxed_in": "r²SCAN", "starting_structure": "a measured one from the Crystallography Open Database"}, "notes_on_the_results": {"notes": ["The basis couldn't be extrapolated, since the starting functional has too narrow a gap, or doesn't converge, on the coarser k-meshes to which we limit that step. It counts as no value, but on 32 k-points and with nothing extrapolated, the start's gap was 0.19 eV, and G₀W₀'s was 0.88."]}, "run_times": {"this_calculation": ["G₀W₀@PBE quasiparticle energies with their ground state, 2 runs (16 atoms, 967 bands, 100 eV screening cutoff): 4.8 min (32 k-points) and 5.3 min (16 k-points) on 16 vCPUs.", "PBE ground state for G₀W₀, with its SCF unconverged (16 atoms, 1 k-point): 27 s on 4 vCPUs (Intel Xeon).", "PBE ground state for G₀W₀, unfinished (16 atoms, 1 k-point): 15 s on 4 vCPUs (AMD EPYC).", "Together these used 2.7 vCPU-hours."]}}